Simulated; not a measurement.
{"series": "Guests put into the same voids of amorphous Ru₃₇Ta₃₇N₂₆, in which only the guest changes", "guest": "Ta", "host": "amorphous Ru₃₇Ta₃₇N₂₆", "what": "One extra Ta atom, put in turn into each cell's roomiest void and the roomiest that lies 4.5 Å or more from that, and the lowest way that was found out of the place in which it comes to rest. That can be the site of a host atom, which it has pushed away. These are single hops, often uphill or with neighbours moving too, and not a path across the film.", "method": "Plane-wave PAW DFT in our DFT code, in neutral cells at the host's own lattice, with a Gaussian smearing of 0.1 eV and no vibrational terms. r²SCAN relaxed the atoms to about 0.025 eV/Å, and ran climbing-image elastic bands to 0.06, at the one k-point (¼, ¼, ¼) and without the program's default test that a top has only one unstable direction. Its energies are single points with a search for lower electronic states, on a shifted 2×2×2 mesh, with a smooth cutoff centred on 510 eV, and are extrapolated to no smearing. PBEsol and RPBE have the same structures, scaled to the host's volume in that functional, with no relaxation or search of their own, so a very low barrier can come out negative. They start from r²SCAN's state, or for a foreign guest from V to Ni afresh, with a moment on it.", "search": "The learned potential PET-MAD-S 1.6 let the guest fall, up to six times, to any lower state that it found within 2 Å or behind a barrier under 0.3 eV. It then pulled it in up to 16 directions until it rested in a well 2 Å or more away, and relaxed up to six of those paths. r²SCAN ran up to four of the lowest. From r²SCAN's start, another learned potential then made bands to up to 32 points around the guest, and r²SCAN ran up to three of the lowest. Where r²SCAN met a lower start, both searches proposed again from there, for up to six rounds in all. r²SCAN's lowest band from the last start that moves the guest 1.8 Å or more is given, with any that ends in a well preferred. In 2 of the voids a like guest's result pointed to a much lower path or site, so its path, or its whole structure with this guest in its place, was tried too, with more rounds from any lower start. ", "definitions": "The solution energy is the cell's with the guest, less the host's and that of an atom of the guest's element. Where the host relaxed to a lower state once the guest was taken out, that state is the reference (host_settled_by_eV). The barrier is the path's top over its start, and the top over the element is the sum of those two. Any settling of the glass along the path counts in its top and end. Where the guest's resting place includes the chief moves of a still lower state, which the same cell reached once a guest was taken out in another run, that one is the reference (host_settled_in_another_run_by_eV). An element's reference is its crystal, relaxed in each functional: body-centred cubic Ta. A rate is (kT/h) exp(−barrier/kT), with that prefactor assumed, for a guest that is already at the start. It ignores the hop back, and so is no rate of diffusion. Neighbours lie within 0.45 Å of the sum of the two covalent radii. Charges and volumes are Bader's, and are null where the program warned of unstable basins at or beside the guest, and for Be, whose charges proved erratic. Moments are Hirshfeld's, and in a host that is otherwise no magnet a small one on the cell alone may be an artefact. atoms_near lists those within 3.6 Å of the guest, by their x, y and z from it in Å. band is at the one k-point, and gives each image's distance of the guest from its start in Å, and its energy in eV. Of the other bands, an unfinished one was usually stopped as too high, so its top is no saddle, and one to no well ends under 0.05 eV below its top. band's_warnings are the program's own codes. estimated_change_at_a_relaxed_volume_eV comes from the pressures and the bulk modulus, and isn't included in any value.", "lab_check": "This missed its check. It rests on three loose measurements of Cu's activation energy, with a mark of 25% on average. The last probably includes the energy of solution, and our mean top over the element is 58% under it. We found no value that we could use for amorphous Ta–N, Ta–Si–N, Ti–Si–N, W–N or a carbide. In 32 scored cases in metallic glasses the same barrier was on average 53% off, and too low in all. So these single hops' barriers and rates shouldn't be taken for those of long-range diffusion. No solution energy was checked.", "known_errors": "Sites differ, so in nitrides and carbides a case's mean solution energy has a standard error of about 0.24 eV (34% of its typical size), and its mean barrier one of 0.23 eV (18%). In other hosts those are 0.16 eV (26%) and 0.18 eV (16%). A missed path leaves a barrier too high, and a missed site leaves a solution energy too high and usually its barrier too low. A settling of the glass that no run exposed counts as binding, and leaves a solution energy too low. The later rounds of the search lowered the first round's top by over 0.1 eV in 161 of 791 voids. In 5% of hops the motion across the top is chiefly the host's, so the barrier of the guest's own step may differ. In 15 cases, a search twice as hard from another seed moved 90 solution energies by a mean of 0.24 eV (31% of their mean size): 22 down and 14 up by over 0.1 eV, and at worst by 2.0. It moved 88 barriers by a mean of 0.29 eV (22% of their mean size): 22 down and 24 up by over 0.1 eV, and at worst by 2.5. It moved those 15 cases' mean barriers by a mean of 0.16 eV (12% of their mean size). Going from the one k-point to the mesh moved 1309 barriers of voids and vacancies by a mean of 0.05 eV (5% of their mean size), and a 3×3×3 mesh then moved 16 voids' barriers by a mean of 0.02 eV (1% of their mean size). VASP's r²SCAN, on the same structures, differed from 23 barriers by a mean of 0.005 eV (0.5% of their mean size). The test of a top's order left 13 voids' barriers unchanged, 12 of them in metallic glasses. Three more, in trial cells of nitrides, gave no comparison, as the repeat found a lower start. No larger cell was tried.", "the_host": {"cells": "3 periodic cells with no surface, chosen from four or five for a low energy and no strong Bragg peak, though so small a cell can be partly ordered or demixed. Learned potentials quenched them from the melt (NEP89, under 1 GPa, at about 40 and 100 K/ps), with springs to keep hot anions from pairing. The learned PET-MAD-S 1.6 annealed each briefly and kept whichever of 540 or more local disturbances, swaps of unlike atoms among them, lowered it, and r²SCAN relaxed it to about zero stress. Such a glass can still settle further, and a deposited film can be more porous, less pure or crystalline.", "atoms_in_a_cell": {"N": 28, "Ru": 40, "Ta": 40}, "in_r²SCAN_without_spin": {"density_g_cm3": 13.24, "one_cell's_rough_bulk_modulus_GPa": 230, "states_at_the_Fermi_level_per_eV_and_atom": 0.48, "mean_Bader_charges_e": {"N": -1.59, "Ru": -0.57, "Ta": 1.68}}}, "over_the_voids": {"solution_energy_eV": {"count": 6, "mean": {"PBEsol": -0.06, "RPBE": 0.16}, "r²SCAN's_range": [-0.78], "r²SCAN's_standard_error": 0.26, "methods'_agreement_beyond_0.05_eV": {"on_each_member's_sign": {"agree": 5, "disagree": 1}, "on_each_pair's_order": {"agree": 11, "disagree": 2, "too_close_to_tell": 2}}}, "barrier_eV": {"count": 6, "mean": {"r²SCAN": 2.03, "PBEsol": 2.04}, "r²SCAN's_range": [2.64], "r²SCAN's_standard_error": 0.17, "methods'_agreement_beyond_0.05_eV": {"on_each_member's_sign": {"agree": 6, "disagree": 0}, "on_each_pair's_order": {"agree": 11, "disagree": 0, "too_close_to_tell": 4}}}, "top_over_the_element_eV": {"count": 6, "mean": {"r²SCAN": 2.16, "PBEsol": 1.98, "RPBE": 2.07}, "r²SCAN's_standard_error": 0.27, "methods'_agreement_beyond_0.05_eV": {"on_each_member's_sign": {"agree": 6, "disagree": 0}, "on_each_pair's_order": {"agree": 12, "disagree": 2, "too_close_to_tell": 1}}}}, "voids": [{"cell": 1, "solution_energy_eV": {"r²SCAN": -0.78, "PBEsol": -0.59, "RPBE": -0.96}, "barrier_eV": {"r²SCAN": 2.64, "PBEsol": 2.74, "RPBE": 2.44}, "top_over_the_element_eV": {"r²SCAN": 1.86, "PBEsol": 2.15, "RPBE": 1.48}, "end_over_start_eV": {"r²SCAN": 2.29, "PBEsol": 2.44, "RPBE": 2.18}, "log10_of_the_hop's_rate_per_s": {"100 °C": {"r²SCAN": -22.7, "PBEsol": -24.2, "RPBE": -20.1, "spread": 4.1}, "400 °C": {"r²SCAN": -6.6, "PBEsol": -7.4, "RPBE": -5.1, "spread": 2.3}}, "host_settled_in_another_run_by_eV": {"r²SCAN": 0.14}, "in_r²SCAN": {"start's_distance_from_the_void_Å": 0.5, "at_the_start": {"neighbours": {"N": {"count": 3, "shortest_Å": 1.99, "mean_Å": 2.19}, "Ru": {"count": 5, "shortest_Å": 2.5, "mean_Å": 2.68}, "Ta": {"count": 5, "shortest_Å": 2.82, "mean_Å": 3.1}}, "charge_e": 1.6, "volume_Å³": 11.8, "moment_μB": 0.0, "atoms_near": "N -0.38 1.95 0.18; N 1.85 -0.73 0.29; Ru -2.39 -0.63 -0.37; N 0.51 0.13 -2.51; Ru -0.94 -1.64 1.76; Ru -0.25 -1.76 -1.94; Ru 1.35 2.04 -1.16; Ta -0.28 1.46 2.39; Ru 1.59 -0.59 2.46; Ta 1.24 -2.72 0.20; Ta 2.38 -0.60 -1.80; Ta -1.52 0.56 -2.86; Ta -2.78 1.82 -0.22; N 1.70 1.43 2.82"}, "host_atoms_displaced_over_1_Å_at_the_start": {"Ru": 1}, "rise_in_the_cell's_pressure_on_insertion_GPa": 5.05, "estimated_change_at_a_relaxed_volume_eV": {"solution_energy": -0.44, "barrier": -0.27}, "at_the_top": {"neighbours": {"N": {"count": 3, "shortest_Å": 1.94, "mean_Å": 2.28}, "Ru": {"count": 3, "shortest_Å": 2.38, "mean_Å": 2.86}, "Ta": {"count": 7, "shortest_Å": 2.73, "mean_Å": 3.09}}, "charge_e": 1.38, "volume_Å³": 14.1, "moment_μB": 0.0, "cell's_moment_μB": 0.5}, "moving_most_across_the_top": "the guest", "at_the_end": {"neighbours": {"N": {"count": 4, "shortest_Å": 1.95, "mean_Å": 2.17}, "Ru": {"count": 3, "shortest_Å": 2.54, "mean_Å": 2.96}, "Ta": {"count": 9, "shortest_Å": 2.62, "mean_Å": 3.18}}, "charge_e": 1.53, "volume_Å³": 12.6, "moment_μB": 0.0}, "jump_Å": 2.24, "neighbours_left_behind": 4, "other_atoms_that_moved_over_1_Å": ["Ru 1.0"], "band": [[0.0, 0.0], [0.1, 0.12], [0.3, 0.36], [0.8, 0.8], [1.3, 1.57], [1.8, 2.62], [2.1, 2.49], [2.2, 2.35]], "other_bands'_tops_eV": ["2.67", "2.71", "3.15 (unfinished)", "7.47 (unfinished)"], "moved_with_spin": false, "rise_in_the_cell's_pressure_from_start_to_top_GPa": 1.27}}, {"cell": 1, "took_the_site_of_a_host_atom": "Ta", "barrier_eV": {"PBEsol": 2.66, "RPBE": 2.4}, "end_over_start_eV": {"PBEsol": 2.4, "RPBE": 2.12}, "log10_of_the_hop's_rate_per_s": {"100 °C": {"r²SCAN": -19.9, "PBEsol": -23.1, "RPBE": -19.5, "spread": 3.6}, "400 °C": {"r²SCAN": -5.0, "PBEsol": -6.8, "RPBE": -4.8, "spread": 2.0}}, "host_settled_in_another_run_by_eV": {"r²SCAN": 0.14}, "in_r²SCAN": {"start's_distance_from_the_void_Å": 2.8, "at_the_start": {"neighbours": {"N": {"count": 2, "shortest_Å": 2.14, "mean_Å": 2.16}, "Ru": {"count": 5, "shortest_Å": 2.54, "mean_Å": 2.75}, "Ta": {"count": 7, "shortest_Å": 2.67, "mean_Å": 3.12}}, "charge_e": 1.3, "volume_Å³": 12.9, "moment_μB": 0.0}, "host_atoms_displaced_over_1_Å_at_the_start": {"N": 1, "Ru": 1, "Ta": 1}, "rise_in_the_cell's_pressure_on_insertion_GPa": 4.82, "estimated_change_at_a_relaxed_volume_eV": {"solution_energy": -0.4, "barrier": -0.2}, "at_the_top": {"neighbours": {"N": {"count": 3, "shortest_Å": 2.12, "mean_Å": 2.39}, "Ru": {"count": 4, "shortest_Å": 2.51, "mean_Å": 2.64}, "Ta": {"count": 8, "shortest_Å": 2.76, "mean_Å": 3.38}}, "charge_e": 1.23, "volume_Å³": 14.2, "moment_μB": 0.0, "atoms_near": "N 1.16 -1.33 -1.17; N -1.33 -1.61 -0.88; Ru 0.88 0.24 2.34; Ru 2.50 -0.39 0.01; Ru 1.07 2.30 0.54; Ta -0.32 -0.67 -2.66; Ta -2.72 -0.45 0.06; N 0.98 0.88 -2.45; Ta -1.71 1.35 1.88; Ru -0.83 1.97 -1.98; Ta 2.53 1.86 -1.58"}, "moving_most_across_the_top": "the guest", "at_the_end": {"neighbours": {"N": {"count": 2, "shortest_Å": 2.12, "mean_Å": 2.2}, "Ru": {"count": 4, "shortest_Å": 2.45, "mean_Å": 2.61}, "Ta": {"count": 5, "shortest_Å": 2.74, "mean_Å": 2.92}}, "charge_e": 1.14, "volume_Å³": 13.9, "moment_μB": 0.0}, "jump_Å": 2.47, "neighbours_left_behind": 8, "other_atoms_that_moved_over_1_Å": ["Ru 2.1"], "band": [[0.0, 0.0], [0.2, 0.29], [0.6, 0.33], [0.6, 0.53], [0.6, 0.39], [0.6, 0.86], [0.9, 1.72], [1.2, 2.15], [1.7, 2.37], [2.2, 2.14], [2.5, 2.16]], "band's_warnings": ["neb_end_point"], "other_bands'_tops_eV": ["2.37", "2.89 (unfinished)", "4.31 (unfinished)", "4.92 (unfinished)"], "moved_with_spin": false, "rise_in_the_cell's_pressure_from_start_to_top_GPa": 1.01}}, {"cell": 2, "solution_energy_eV": {"r²SCAN": -0.56, "PBEsol": -1.03, "RPBE": -0.34}, "end_over_start_eV": {"PBEsol": 1.46, "RPBE": 1.36}, "log10_of_the_hop's_rate_per_s": {"100 °C": {"r²SCAN": -11.9, "PBEsol": -11.3, "RPBE": -9.3, "spread": 2.6}, "400 °C": {"r²SCAN": -0.6, "PBEsol": -0.3, "RPBE": 0.8, "spread": 1.4}}, "in_r²SCAN": {"start's_distance_from_the_void_Å": 0.7, "at_the_start": {"neighbours": {"N": {"count": 6, "shortest_Å": 2.11, "mean_Å": 2.18}, "Ta": {"count": 9, "shortest_Å": 2.93, "mean_Å": 3.18}}, "charge_e": 2.08, "volume_Å³": 11.7, "moment_μB": 0.0}, "host_atoms_displaced_over_1_Å_at_the_start": {"N": 1}, "rise_in_the_cell's_pressure_on_insertion_GPa": 0.52, "estimated_change_at_a_relaxed_volume_eV": {"solution_energy": -0.01, "barrier": -0.02}, "at_the_top": {"neighbours": {"N": {"count": 5, "shortest_Å": 2.04, "mean_Å": 2.24}, "Ru": {"count": 1, "shortest_Å": 2.99, "mean_Å": 2.99}, "Ta": {"count": 9, "shortest_Å": 2.73, "mean_Å": 3.21}}, "charge_e": 1.66, "volume_Å³": 13.5, "moment_μB": 0.0}, "moving_most_across_the_top": "the guest", "at_the_end": {"neighbours": {"N": {"count": 4, "shortest_Å": 2.02, "mean_Å": 2.1}, "Ru": {"count": 1, "shortest_Å": 2.67, "mean_Å": 2.67}, "Ta": {"count": 8, "shortest_Å": 2.73, "mean_Å": 3.08}}, "charge_e": 1.53, "volume_Å³": 13.4, "moment_μB": 0.0}, "jump_Å": 2.82, "neighbours_left_behind": 9, "other_atoms_that_moved_over_1_Å": ["N 1.4"], "band": [[0.0, 0.0], [0.4, 0.64], [0.5, 0.72], [0.6, 0.54], [0.7, 0.74], [1.1, 0.97], [1.6, 0.89], [1.8, 0.67], [1.9, 0.8], [2.5, 1.94], [2.8, 1.68]], "other_bands'_tops_eV": ["2.11 (unfinished)", "2.60 (unfinished)", "2.86 (unfinished)", "3.01 (unfinished)"], "moved_with_spin": false, "rise_in_the_cell's_pressure_from_start_to_top_GPa": 0.57}}, {"cell": 2, "solution_energy_eV": {"RPBE": 0.41}, "barrier_eV": {"PBEsol": 1.47, "RPBE": 1.55}, "top_over_the_element_eV": {"PBEsol": 1.33, "RPBE": 1.96}, "end_over_start_eV": {"PBEsol": 1.4, "RPBE": 1.33}, "log10_of_the_hop's_rate_per_s": {"100 °C": {"r²SCAN": -7.9, "PBEsol": -6.9, "RPBE": -8.1, "spread": 1.2}, "400 °C": {"r²SCAN": 1.6, "PBEsol": 2.2, "RPBE": 1.5, "spread": 0.7}}, "in_r²SCAN": {"start's_distance_from_the_void_Å": 0.7, "at_the_start": {"neighbours": {"N": {"count": 5, "shortest_Å": 2.04, "mean_Å": 2.09}, "Ta": {"count": 10, "shortest_Å": 2.75, "mean_Å": 3.18}}, "charge_e": 1.91, "volume_Å³": 11.5, "moment_μB": 0.0}, "host_atoms_displaced_over_1_Å_at_the_start": {}, "rise_in_the_cell's_pressure_on_insertion_GPa": 1.79, "estimated_change_at_a_relaxed_volume_eV": {"solution_energy": -0.07, "barrier": 0.0}, "at_the_top": {"neighbours": {"N": {"count": 6, "shortest_Å": 2.08, "mean_Å": 2.21}, "Ru": {"count": 1, "shortest_Å": 3.26, "mean_Å": 3.26}, "Ta": {"count": 8, "shortest_Å": 2.73, "mean_Å": 3.11}}, "charge_e": 1.96, "volume_Å³": 11.3, "moment_μB": 0.0}, "moving_most_across_the_top": "the guest", "at_the_end": {"neighbours": {"N": {"count": 5, "shortest_Å": 2.11, "mean_Å": 2.14}, "Ru": {"count": 2, "shortest_Å": 2.95, "mean_Å": 3.09}, "Ta": {"count": 7, "shortest_Å": 2.7, "mean_Å": 2.99}}, "charge_e": 1.83, "volume_Å³": 11.9, "moment_μB": 0.0}, "jump_Å": 2.53, "neighbours_left_behind": 8, "other_atoms_that_moved_over_1_Å": ["N 1.2", "Ta 1.1"], "band": [[0.0, 0.0], [0.1, 0.12], [0.7, 0.25], [0.9, 0.17], [1.1, 0.42], [1.4, 0.49], [1.5, 0.73], [1.7, 1.41], [2.0, 1.67], [2.5, 1.33]], "other_bands'_tops_eV": ["1.93 (unfinished)", "3.18 (unfinished)", "3.44 (unfinished)"], "moved_with_spin": false, "rise_in_the_cell's_pressure_from_start_to_top_GPa": 0.05}}, {"cell": 3, "solution_energy_eV": {"r²SCAN": 0.45, "PBEsol": 0.08, "RPBE": 0.59}, "barrier_eV": {"r²SCAN": 1.86, "PBEsol": 1.87, "RPBE": 1.77}, "top_over_the_element_eV": {"r²SCAN": 2.31, "PBEsol": 1.95, "RPBE": 2.37}, "end_over_start_eV": {"r²SCAN": 0.79, "RPBE": 0.89}, "log10_of_the_hop's_rate_per_s": {"100 °C": {"r²SCAN": -12.2, "PBEsol": -12.3, "RPBE": -11.0, "spread": 1.3}, "400 °C": {"r²SCAN": -0.8, "PBEsol": -0.8, "RPBE": -0.1, "spread": 0.7}}, "in_r²SCAN": {"start's_distance_from_the_void_Å": 0.4, "at_the_start": {"neighbours": {"N": {"count": 5, "shortest_Å": 2.0, "mean_Å": 2.12}, "Ru": {"count": 2, "shortest_Å": 3.21, "mean_Å": 3.28}, "Ta": {"count": 8, "shortest_Å": 2.7, "mean_Å": 3.01}}, "charge_e": 1.84, "volume_Å³": 11.4, "moment_μB": 0.0}, "host_atoms_displaced_over_1_Å_at_the_start": {}, "rise_in_the_cell's_pressure_on_insertion_GPa": 1.92, "estimated_change_at_a_relaxed_volume_eV": {"solution_energy": -0.07, "barrier": -0.01}, "at_the_top": {"neighbours": {"N": {"count": 5, "shortest_Å": 2.06, "mean_Å": 2.33}, "Ru": {"count": 1, "shortest_Å": 2.6, "mean_Å": 2.6}, "Ta": {"count": 7, "shortest_Å": 2.63, "mean_Å": 3.01}}, "charge_e": 1.44, "volume_Å³": 12.8, "moment_μB": 0.0}, "moving_most_across_the_top": "the guest", "at_the_end": {"neighbours": {"N": {"count": 3, "shortest_Å": 1.98, "mean_Å": 2.1}, "Ru": {"count": 4, "shortest_Å": 2.65, "mean_Å": 2.84}, "Ta": {"count": 6, "shortest_Å": 2.69, "mean_Å": 2.97}}, "charge_e": 1.51, "volume_Å³": 12.4, "moment_μB": 0.0}, "jump_Å": 2.58, "neighbours_left_behind": 8, "other_atoms_that_moved_over_1_Å": ["Ru 2.0", "N 1.3", "N 1.1"], "band": [[0.0, 0.0], [0.2, 0.23], [1.3, 1.94], [1.8, 1.68], [2.2, 1.45], [2.3, 1.53], [2.4, 1.82], [2.8, 1.32], [2.9, 1.17], [2.9, 1.01], [2.6, 0.91]], "other_bands'_tops_eV": ["1.94", "2.24 (unfinished)", "2.39 (unfinished)", "2.82 (unfinished)"], "moved_with_spin": false, "rise_in_the_cell's_pressure_from_start_to_top_GPa": 0.08}}, {"cell": 3, "took_the_site_of_a_host_atom": "Ru", "solution_energy_eV": {"r²SCAN": 0.46, "PBEsol": 0.68, "RPBE": 0.71}, "barrier_eV": {"r²SCAN": 1.86, "PBEsol": 1.68, "RPBE": 1.64}, "top_over_the_element_eV": {"r²SCAN": 2.32, "PBEsol": 2.37, "RPBE": 2.35}, "end_over_start_eV": {"r²SCAN": 0.51, "PBEsol": 0.01, "RPBE": 0.4}, "log10_of_the_hop's_rate_per_s": {"100 °C": {"r²SCAN": -12.3, "PBEsol": -9.9, "RPBE": -9.3, "spread": 3.0}, "400 °C": {"r²SCAN": -0.8, "PBEsol": 0.5, "RPBE": 0.9, "spread": 1.7}}, "in_r²SCAN": {"start's_distance_from_the_void_Å": 3.4, "at_the_start": {"neighbours": {"N": {"count": 1, "shortest_Å": 2.23, "mean_Å": 2.23}, "Ru": {"count": 6, "shortest_Å": 2.58, "mean_Å": 2.77}, "Ta": {"count": 6, "shortest_Å": 2.96, "mean_Å": 3.15}}, "charge_e": 1.27, "volume_Å³": 14.2, "moment_μB": 0.0}, "host_atoms_displaced_over_1_Å_at_the_start": {"Ru": 1, "Ta": 1}, "rise_in_the_cell's_pressure_on_insertion_GPa": 3.23, "estimated_change_at_a_relaxed_volume_eV": {"solution_energy": -0.2, "barrier": -0.07}, "at_the_top": {"neighbours": {"N": {"count": 2, "shortest_Å": 2.1, "mean_Å": 2.16}, "Ru": {"count": 5, "shortest_Å": 2.46, "mean_Å": 2.84}, "Ta": {"count": 7, "shortest_Å": 2.92, "mean_Å": 3.25}}, "charge_e": 1.39, "volume_Å³": 13.7, "moment_μB": 0.0, "atoms_near": "N 0.86 1.63 1.00; N -1.10 1.60 -1.10; Ru 1.35 -0.80 -1.90; Ru -2.27 -0.97 0.42; Ru -0.19 -2.46 1.10; Ta 2.68 1.17 -0.11; Ta -1.25 1.88 1.86; Ta -1.70 -0.04 -2.46; Ru -1.04 -0.57 2.78; Ta 0.47 3.10 -0.59; Ta -0.85 -3.12 -1.13; Ta 1.57 0.96 2.93; Ru 2.07 -2.81 -0.04; N -3.30 -0.22 -1.12"}, "moving_most_across_the_top": "Ru, 2.7 Å from the guest", "at_the_end": {"neighbours": {"N": {"count": 3, "shortest_Å": 2.1, "mean_Å": 2.27}, "Ru": {"count": 3, "shortest_Å": 2.45, "mean_Å": 2.53}, "Ta": {"count": 9, "shortest_Å": 2.89, "mean_Å": 3.24}}, "charge_e": 1.4, "volume_Å³": 13.3, "moment_μB": 0.0}, "jump_Å": 2.08, "neighbours_left_behind": 5, "other_atoms_that_moved_over_1_Å": ["Ru 2.5", "Ta 1.8"], "band": [[0.0, 0.0], [0.2, 0.87], [0.5, 1.13], [1.1, 1.93], [1.3, 1.32], [1.4, 0.88], [1.5, 0.97], [1.5, 0.58], [1.7, 0.48], [1.9, 0.42], [2.1, 0.32]], "other_bands'_tops_eV": ["2.21 (unfinished)", "5.09 (unfinished)"], "moved_with_spin": false, "rise_in_the_cell's_pressure_from_start_to_top_GPa": 0.54}}], "run_times": ["a search for paths on the learned potential PET-MAD-S 1.6 (109 atoms): 5,315 s on 16 vCPUs (AMD EPYC).", "r²SCAN relaxations and elastic bands in our DFT code, for a guest in a void, 17 runs (109 atoms): 49 to 143 s each on one H100.", "searches for saddles and their ends with a learned potential, and not DFT, 7 runs (109 atoms): 37 to 147 s each on one shared H100.", "searches for lower electronic states, and single points in r²SCAN, PBEsol and RPBE, in our DFT code, 7 runs (108 to 109 atoms): 48 to 162 s each on one H100.", "a search for paths on the learned potential PET-MAD-S 1.6, 2 runs (109 atoms): 1,326 to 2,841 s each on 4 vCPUs (AMD EPYC).", "r²SCAN relaxation of an element's crystal in our DFT code (1 atoms): 11 s on 8 vCPUs (AMD EPYC).", "PBEsol relaxation of an element's crystal in our DFT code (1 atoms): 8 s on 8 vCPUs (AMD EPYC).", "RPBE relaxation of an element's crystal in our DFT code (1 atoms): 9 s on 8 vCPUs (AMD EPYC).", "searches for lower electronic states, and single points in r²SCAN, PBEsol and RPBE, in our DFT code, 2 runs (108 atoms): 45 to 55 s each on one H200."]}